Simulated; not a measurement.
{"formula": "Sr2SmCu2NbO8", "space_group": "I4/mcm", "property": "refractive index and optical absorption", "method": {"name": "r²SCAN by independent particles, moved to HSE06's gap, without excitons, local fields, phonons or spin–orbit coupling", "program": "our DFT code", "known_error": "We have no test on magnets or with 4f electrons held in the core, and in our tests on 54 other crystals with direct gaps over 1.2 eV, it missed the refractive index measured below the gap by 3% on average."}, "notes": ["The onsets share the error of HSE06's gap. In our tests on nine magnetic oxides of copper, HSE06's gap was always wider than the measured one, by 1.4 eV on average.", "Coordinates of k are in the reciprocal axes of the conventional cell.", "The remaining notes are on the crystal's structure and ground state.", "Sm is calculated as trivalent, with its 4f electrons held in the core, so their moment and levels are left out. Its PAW file is pslibrary's, regenerated with an added f projector that was set by agreement with VASP.", "Sm's empty 4f level may really lie below the conduction band, and narrow the gap.", "r²SCAN can choose the wrong magnetic order, or give one to a crystal that really has none."], "caution": "Some of these results are doubtful; see the notes after them.", "values": {"refractive_index_at_long_wavelengths": 2.24, "electronic_permittivity": 5.02, "refractive_index_at_589_nm": 2.37, "refractive_index_at_589_nm_by_polarisation": {"across c": 2.49, "along c": 2.12}, "birefringence_at_long_wavelengths": 0.259, "birefringence_at_589_nm": 0.366, "abbe_number": 10, "onset_of_direct_absorption_at_1_per_μm_eV": 3.23, "onset_above_band_gap_eV": 0.65, "onset_of_direct_absorption_at_10_per_μm_eV": 3.33, "direct_absorption_at_589_nm_per_μm": 0, "efficiency_of_an_ideal_solar_cell_0.5_μm_thick_by_direct_absorption_percent": 2.0}, "structure": {"cell": {"a": 5.469, "c": 23.32}, "sites": [["Sr", "8g", 0, 0.5, 0.0996], ["Sm", "4b", 0, 0.5, 0.25], ["Cu", "8f", 0, 0, 0.1795], ["Nb", "4c", 0, 0, 0], ["O", "8f", 0, 0, 0.0836], ["O", "8h", 0.1838, 0.6838, 0], ["O", "16l", 0.2476, 0.7476, 0.3146]], "relaxed_in": "r²SCAN", "starting_structure": "a calculated one from the Materials Project"}, "ground_state": {"method": "r²SCAN", "program": "our DFT code", "energy_above_hull_meV_per_atom": 0, "magnetic_order_without_4f_moments": "antiferromagnetic"}, "notes_on_the_results": {"notes": ["Every transition is moved up by 2.27 eV, which makes the least direct gap 3.23 eV, as in HSE06. The band gap in HSE06 is 2.59 eV, and without phonons nothing is absorbed between the two.", "The transition across r²SCAN's least direct gap, at the zone-boundary point k = (0.5, 0.5, 0), is weak: its Kane energy 2|p|²/m is 0.10 eV, as a mean over polarisations (0.00 across c and 0.29 along c). No transition at that point up to 3.0 eV higher has a mean Kane energy of 1 eV. But absorption is strong just above that gap, so the transition across the least direct gap doesn't describe the edge.", "The polarisations' onsets lie close together: their spread, from where one reaches 1 per μm to where all do, is 0.04 eV.", "Up to 10 eV, the mean ε₂, smoothed, has peaks of 9.8 at 3.7 eV and 5.5 at 7.7 eV.", "Sunlight (AM1.5G) offers 5.2 mA/cm² above the band gap of 2.59 eV, of which a film 500 nm thick on a mirror, with no reflection at its front, absorbs 1.0 by direct transitions. With only the radiative loss of a perfect absorber with that gap, a film's efficiency would be 2.0%. With so indirect a gap a real film also absorbs with a phonon's help, as silicon does, and could be far more efficient. That is as uncertain as the absorption near the edge.", "The shift exceeds the gap that it corrects, so the strength of the absorption near the edge is uncertain. Where that absorption is strong, the index is uncertain too, even at long wavelengths. In a magnet one shift for all transitions is crude, and those within an ion's own shell, which colour many such crystals, are missing. The 4f electrons of Sm are held in the core, so every transition from or to them is missing, and the real crystal can absorb light below these onsets.", "The remaining notes are on the crystal's structure and ground state.", "Without a U, the gap in r²SCAN of a compound with moments on an open d shell can be several times too narrow."]}, "run_times": {"this_property": ["Our DFT code, HSE06 single point with band energies (28 atoms, 25 k-points, bands at 4 k-points, spin-polarised): 8.6 min on 16 vCPUs (AMD EPYC).", "Our DFT code, r²SCAN single point with independent-particle optics, 2 runs (28 atoms, 147 k-points, spin-polarised): 77 s (1 k-point for the optics, 76 empty bands) and 15 min (118 empty bands) on 16 vCPUs (AMD EPYC).", "Together these used 6.7 vCPU-hours."]}}